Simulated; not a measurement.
{"formula": "SrMg2Cd4", "space_group": "I4/mmm", "property": "optical response and colour of a metal", "method": {"name": "r²SCAN", "program": "dft", "known_error": "In our tests on 21 metals, its reflectance near 633 nm missed the measured one by 4 percentage points in the median, but by 19 to 28 in copper, TiN and AuAl₂, and in an earlier test by 38 in VN."}, "notes": ["The spectrum is that of independent particles, without local fields or spin–orbit coupling. The free electrons' damping isn't calculated, but taken as 0.1 eV. The transitions between bands are smeared by 0.1 eV, and their lifetimes, which would smooth peaks and dips, are left out.", "A reflectance is a flat surface's at normal incidence, and the colour is that of its mirror reflection in daylight. They and ε are means over polarisations. The film is free-standing and has that mean ε, and the sunlight is AM1.5G. The sphere is far smaller than the wavelength, and a value for a range is a mean over photon energy. The dip is the lowest clear local minimum from 390 to 750 nm, and its place is only rough.", "The lowest plasmon is taken as the first energy at which ε₁ rises through zero with an ε₂ under 2, or under 5 if that zero is sharp. The strongest peak of energy loss can lie far higher. Over 8 eV ε₁ often grazes zero, so the plasmon can be many eV wide, and another zero could have counted. Its energy hasn't been tested against measurement."], "values": {"unscreened_plasma_energy_of_free_electrons_eV": 4.91, "least_unscreened_plasma_energy_over_polarisations_eV": 4.73, "polarisation_of_plasmon_and_onset": "none, as they are those of the mean ε", "lowest_plasmon_eV": 8.73, "interband_onset_eV": null, "reflectance_percent": {"450 nm": 74, "550 nm": 75, "633 nm": 74, "650 nm": 73}, "permittivity_at_633_nm": {"ε1": -20, "ε2": 26}, "dip_in_reflectance": {"wavelength_nm": 400, "reflectance_percent": 71}, "interband_ε2": {"0.5 eV": 38, "0.75 eV": 52, "1 eV": 58, "1.25 eV": 61, "1.5 eV": 38, "2 eV": 24, "3 eV": 8.2, "5 eV": 1.6}, "plasmonic_quality_−ε1/ε2_at_633_nm": 0.78, "colour_CIELAB": {"L*": 89, "a*": -1, "b*": 1, "C*": 1}, "sunlight_absorbed_by_an_opaque_piece_percent": 27, "daylight_through_a_10_nm_film_percent": 18, "width_of_hyperbolic_range_eV": 0.0, "absorption_of_a_small_sphere_in_water_um2_per_um3": {"400 to 700 nm": 12, "700 to 1350 nm": 2.9}, "mean_interband_ε2_from_800_to_2500_nm": 53}, "structure": {"cell": {"a": 7.544, "c": 5.876}, "sites": [["Sr", "2a", 0, 0, 0], ["Mg", "4d", 0, 0.5, 0.25], ["Cd", "8h", 0.3088, 0.3088, 0]], "relaxed_in": "r²SCAN", "starting_structure": "a calculated one from the Open Quantum Materials Database"}, "ground_state": {"method": "r²SCAN", "program": "dft", "energy_above_hull_meV_per_atom": 0, "magnetic_order": "none"}, "notes_on_the_results": {"notes": ["The free electrons' plasma energy is 4.91 eV (4.7 across c and 5.2 along c). The mean ε₁ first rises through zero at 0.83 eV, but with an ε₂ of 53 that is too damped to count as a plasmon. The lowest zero that is sharp, or has little loss, is the plasmon at 8.73 eV.", "Up to 8 eV, the mean ε₂ of the transitions between bands has a local peak of 72 at 1.1 eV. It is already over 1 at 0.3 eV, the lowest energy that is looked at, so no onset is given. A clear window, in which it stays under 1 just above the plasmon, is looked for only where the plasmon lies under 5 eV.", "At 633 nm, depending on the polarisation, it reflects 76% across c and 69% along c, a contrast of 7 points.", "The absorption of a small sphere of it in water has no strong, clear peak between 0.5 and 5 eV, but rises to 336 μm² per μm³ by 5 eV. The sphere's plasmon needs ε₁ near −3.5 and a small ε₂.", "From 0.55 eV to 1.12 eV, ε₁ is negative for one polarisation and positive for another. But to count as hyperbolic it has to be larger in size than ε₂ in both, and no such range is 0.05 eV wide. Within that stretch it comes nearest at 0.94 eV, where ε is 22 + 62i across c and −14 + 38i along c."]}, "run_times": {"this_property": ["r²SCAN single point with independent-particle optics (7 atoms, 320 k-points, 80-point k-mesh for the optics, 108 bands, k·p interpolation between the k-points): 65 s on 4 vCPUs (Intel Xeon)."]}}